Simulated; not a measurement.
{"formula": "Mo2CoB2", "space_group": "Immm", "property": "core-level shift in X-ray photoemission", "of": {"line": "B 1s", "reference": "ZrB₂, in space group 191"}, "method": {"name": "r²SCAN without spin–orbit coupling, with a core electron lifted to the Fermi level on one atom in a supercell of 40 atoms, and the valence electrons relaxed (ΔSCF). Our own script subtracts the reference crystal's result", "program": "VASP 6.6.1", "known_error": "In our tests on 43 lines of metals it missed the measured shifts by 0.3 eV on average, and Pd's and Pt's in intermetallics were about 0.6 too high."}, "notes": ["A positive shift is a higher binding energy than the reference's. The initial-state part is from the level's depth in the ground state, and the screening part is positive where the hole is screened less well than in the reference. Satellites, vibrations and surfaces are left out.", "The level's depth is from the crystal's own cell, and the screening part from two runs of the supercell with the same settings, with the hole and without. There the hole's atom is a species of its own, and the others may have softer PAW files.", "The reference was calculated at its measured structure."], "values": {"binding_energy_from_the_fermi_level_eV": 187.82, "binding_energy_shift_eV": -0.08, "initial_state_part_eV": 0.13, "screening_part_eV": -0.21, "counted_from": "the Fermi level", "reference_counted_from": "the Fermi level"}, "structure": {"cell": {"a": 3.154, "b": 4.538, "c": 7.08}, "sites": [["Mo", "4i", 0, 0, 0.2993], ["Co", "2b", 0, 0.5, 0.5], ["B", "4g", 0, 0.2943, 0]], "relaxed_in": "r²SCAN", "starting_structure": "a calculated one from the Materials Project"}, "ground_state": {"method": "r²SCAN", "program": "our DFT code", "energy_above_hull_meV_per_atom": 0, "magnetic_order": "none"}, "run_times": {"this_property": ["VASP, r²SCAN ground state with its core levels, 2 runs: 29 s (3 atoms, 8,379 k-points) and 1.9 min (5 atoms, 1,728 k-points) on 16 vCPUs (AMD EPYC).", "VASP, r²SCAN ΔSCF core-level binding energy from a ground state and a core-hole run, 2 runs: 10 min (40 atoms, 4×4×4 k-mesh) and 12 min (81 atoms, 48 k-points) on 16 vCPUs (AMD EPYC).", "Together these used 6.7 vCPU-hours.", "Its runs, timed or not, include those on its reference."]}}